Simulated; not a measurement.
{"formula": "YSc2B6", "space_group": "P6/mmm", "property": "orbital make-up of the electronic states", "method": {"name": "r²SCAN, with Löwdin's projections of the states", "program": "our DFT code", "known_error": "In our tests on 61 crystals, our DFT code and VASP agreed within 0.05 eV on a centre and 1 point on a share nine times in ten, but another choice of orbitals often changes a share by 10 to 60% of itself, and typically moves a centre by 0.1 eV, or by 0.3 for an early metal's d and 0.7 for a metal's p."}, "notes": ["Our DFT code projects the states on free atoms' orbitals, made orthogonal by Löwdin's method, and our own script averages over energy, so counts and shares are approximate.", "A shell's centre is the mean energy of the middle 80% of its filled states, over all its element's atoms, and its marks are the means around their 10% and 90% points. Its count includes its share of the bonds, so a formally empty shell has one too.", "Energies are from the Fermi level, and states are counted down to −17 eV. A shell may have gaps between its marks, so its centre is a mean and needn't be a level. Weight in a distant band can pull a mark far out, and the centre too.", "Densities of states are of both spins, and are converged to about 5%, except beside narrow peaks and in dips. Those at the Fermi level are averaged over about 0.1 eV, so beside a steep edge they take in its tail.", "The rest of the states lies in shells that aren't named, such as most elements' outer s, or in no orbital, as between the atoms. Most metals' empty p shells aren't projected on, so their neighbours' counts and shares take in part of that weight.", "The d shells of Y and Sc are wide enough to take in part of the neighbours' states, so their weight in the filled states and at the Fermi level can be too high."], "structure": {"cell": {"a": 5.542, "c": 3.65}, "sites": [["Y", "1a", 0, 0, 0], ["Sc", "2c", "1/3", "2/3", 0], ["B", "6k", 0.3391, 0, 0.5]], "relaxed_in": "r²SCAN", "starting_structure": "a calculated one from the Alexandria database"}, "values": {"filled_shells": {"Y 4d": {"electrons_per_atom": 2.1, "centre_eV": -3.31, "lower_mark_eV": -8.9, "upper_mark_eV": -0.4}, "Sc 3d": {"electrons_per_atom": 1.7, "centre_eV": -2.39, "lower_mark_eV": -7.7, "upper_mark_eV": -0.3}, "B 2p": {"electrons_per_atom": 2.5, "centre_eV": -3.39, "lower_mark_eV": -7.8, "upper_mark_eV": -1.1}}, "states_at_the_fermi_level_per_eV_per_atom": 0.29, "mean_states_per_eV_per_atom_in_ranges_from_the_fermi_level": {"−1.5 to 0 eV": 0.31, "−0.3 to 0 eV": 0.3, "0 to 0.3 eV": 0.29, "0 to 1.5 eV": 0.2}, "shares_at_the_fermi_level_percent": {"Sc 3d": 46, "B 2p": 29, "Y 4d": 21, "the rest": 4}, "states_at_the_fermi_level_per_eV_per_atom_of_its_element": {"Y 4d": 0.55, "Sc 3d": 0.61, "B 2p": 0.13}}, "ground_state": {"method": "r²SCAN", "program": "our DFT code", "energy_above_hull_meV_per_atom": 31, "magnetic_order": "none"}, "notes_on_the_results": {"notes": ["Within 1.5 eV of the Fermi level the density of states, per eV and atom and averaged over about 0.1 eV, is highest (0.35) at the lower end of that range. Within 1.5 eV of the Fermi level it is lowest (0.071) at the upper end of that range."]}, "run_times": {"this_property": ["Our DFT code, r²SCAN single point with density of states (9 atoms, 640 k-points, 3,528-point k-mesh for the density of states): 13 s on 4 vCPUs (AMD EPYC)."]}}